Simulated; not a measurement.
{"formula": "NiPt4Cu", "space_group": "P4/mmm", "property": "Bader charges", "method": {"name": "r²SCAN, with Bader's analysis of the density", "program": "our DFT code", "known_error": "In our tests on over 100 crystals, our DFT code's and VASP's mean charges of an element differed by 0.01 e in the median, and by about 0.3 e at most, in perchlorates, where our DFT code's match a calculation with all the electrons."}, "notes": ["A Bader charge is not an oxidation state: in a salt it's usually smaller, and in an alloy it also counts how the atoms share the space.", "Our own script averages the atoms' charges, and gives any maximum of the density on a bond between two like atoms of a non-metal or metalloid to those atoms.", "Electrons between the atoms, as in an electride, count as an atom's unless the density has a maximum there.", "The values leave out spin–orbit coupling.", "The remaining notes are on the crystal's structure and ground state.", "r²SCAN can give a metal moments that are too large, or that the real one lacks, and can choose the wrong order."], "structure": {"cell": {"a": 2.741, "c": 11.15}, "sites": [["Ni", "1a", 0, 0, 0], ["Pt", "2g", 0, 0, 0.3392], ["Pt", "2h", 0.5, 0.5, 0.1551], ["Cu", "1d", 0.5, 0.5, 0.5]], "relaxed_in": "r²SCAN", "starting_structure": "a calculated one from the Alexandria database"}, "values": {"mean_charges_e": {"Ni": 0.5, "Pt": -0.23, "Cu": 0.41}, "mean_basin_volumes_Å3": {"Ni": 9.6, "Pt": 16.0, "Cu": 10.1}}, "ground_state": {"method": "r²SCAN", "program": "our DFT code", "energy_above_hull_meV_per_atom": 16, "magnetic_order": "ferromagnetic"}, "run_times": {"this_property": ["Our DFT code, r²SCAN single point with Bader charges (6 atoms, 1,296 k-points, spin-polarised): 88 s on 4 vCPUs (AMD EPYC)."]}}